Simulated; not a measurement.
{"formula": "CoP2", "space_group": "P2_1/c", "property": "elastic stiffness", "method": {"name": "r²SCAN, from the stresses under strains of about 1% with the atoms relaxed, at 0 K", "program": "dft", "known_error": "In our tests of r²SCAN on semiconductors and insulators without moments, the bulk modulus was typically 6% from the measured one (167 crystals), and the shear modulus 4%, mostly too high (57)."}, "notes": ["The constants are the independent ones, in Voigt's notation, with x along a and y in the plane of a and b.", "The first three moduli are a polycrystal's, as Hill's means of Reuss's and Voigt's bounds, and they give the sound speeds and the Debye temperature. The hydrostatic bulk modulus is a single crystal's, in the limit of zero pressure. The minimum conductivity is Cahill's estimate of what vibrations alone would carry in the same solid fully disordered, at high temperature, and isn't the crystal's.", "An elastically stable crystal can still have unstable vibrations."], "caution": "The crystal's structure or ground state is in some doubt; see the notes after the results.", "values": {"bulk_modulus_GPa": 176, "shear_modulus_GPa": 138, "young_modulus_GPa": 328, "poisson_ratio": 0.19, "elastically_stable": true, "elastic_constants_GPa": {"C11": 370, "C12": 54.1, "C13": 84.5, "C22": 454, "C23": 56.0, "C33": 379, "C44": 131, "C55": 108, "C66": 158, "C15": 26.5, "C25": -10.0, "C35": -61.8, "C46": -35.1}, "density_g_per_cm3": 5.18, "hydrostatic_bulk_modulus_GPa": 174, "bulk_modulus_bounds_GPa": [174, 177], "shear_modulus_bounds_GPa": [129, 147], "universal_anisotropy_index": 0.69, "bulk_over_shear_modulus": 1.27, "young_moduli_along_x_y_z_GPa": [331, 441, 314], "linear_compressibilities_along_x_y_z_per_TPa": [1.9, 1.74, 2.1], "longitudinal_sound_speed_km_per_s": 8.33, "transverse_sound_speed_km_per_s": 5.16, "mean_sound_speed_km_per_s": 5.69, "debye_temperature_K": 722, "minimum_lattice_thermal_conductivity_W_per_m_K": 1.9}, "measured": ["Measured: density 5.08 g/cm³ (monoclinic, 300 K)."], "structure": {"cell": {"a": 5.519, "b": 5.523, "c": 5.586, "beta": 114.34}, "sites": [["Co", "4e", 0.2279, 0.0018, 0.2122], ["P", "4e", 0.1605, 0.128, 0.8186], ["P", "4e", 0.3424, 0.6262, 0.1327]], "relaxed_in": "r²SCAN", "starting_structure": "a measured one from the Crystallography Open Database"}, "ground_state": {"method": "r²SCAN", "program": "dft", "energy_above_hull_meV_per_atom": 0, "magnetic_order": "none"}, "notes_on_the_results": {"notes": ["The remaining notes are on the crystal's structure and ground state.", "Learned potentials relaxed some other structures of this formula and put them higher, and DFT didn't calculate them, so one may still be lower.", "At its size, the gap in r²SCAN is typically 20 to 40% too narrow, by our tests, and can be under half the real one."]}, "run_times": {"this_property": ["r²SCAN relaxation in a fixed cell for the elastic constants, 3 runs (12 atoms, 336 k-points): from 34 s (4 steps) to 44 s (5 steps) on 16 vCPUs, summing to 2.0 min.", "r²SCAN relaxation in a fixed cell for the elastic constants, 5 runs (12 atoms, 336 k-points): from 9 s (4 steps) to 16 s (5 steps) on one H100 GPU, summing to 62 s.", "Together these used 32 vCPU-minutes and 62 s of an H100."]}}